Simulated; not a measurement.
{"material": "amorphous SiO₂/largely crystalline HfO₂ with an oxide layer of 75% P and 25% Po", "family": "dipole layers between amorphous silica and largely crystalline hafnia", "design": {"dopant": "P", "codopant": "Po", "share": 25}, "added_cations_1e14_per_cm2": {"P": 5.44, "Po": 1.81}, "method": "Learned potentials made this structure. NEP89 quenched the two films, and PET-MAD relaxed them, and then, with every mass set to 25 u, melted the middle of the stack at 5000 K, held it at 3200 K for 4.5 ps, cooled it to 1400 K in 9 ps and then to 100 K, and relaxed it. r²SCAN at 500 eV (PAW, Γ point, dipole correction) then relaxed it for up to 12 steps, towards 0.12 eV/Å. Atoms tagged 0 stayed where the potentials put them, and those tagged 2 moved as one body. The undoped stacks' and crystalline oxides' values were calculated beforehand in the DFT code, with the same PAW files. A threshold shift is the vacuum step of a blank, which is the same stack with a layer of HfO₂, less this stack's. In trials with P alone, no chain of bonds joined the silica to the hafnia in 3 of 16 cells. The shift of such a cell is that of two separate faces with the oxide between them, and not of a bonded gate stack.", "check_against_measurements": "This method missed its check: for six elements, differences between mean shifts were 0.32 V off, where 0.25 was allowed and predicting no change gives 0.44. That supports a large change's direction, and not its size. The other quantities are unchecked. No measured shift was compared for P. No measured shift was compared for Po.", "limits": "There is no silicon channel, gate metal or fixed charge, and the layer was put at the interface by hand. The potentials have no explicit long-range electrostatics. PET-MAD's energies favour large dipoles more than r²SCAN's do, so it probably exaggerates differences between layers. The slab's free faces can set its gap. The melt's height is fixed by an assumed volume for each oxide, which the added thickness mostly repeats.", "note": "This is one small glass. Its step scatters from glass to glass by 0.6 to 1.2 V, depending on the layer, so only the mean of many is a prediction. A state's shares are as the DFT code divides it among the atoms, and another division would give other shares.", "zero_of_the_shifts": "The blank only adds HfO₂ to HfO₂, which should shift nothing, yet its vacuum step lies 0.26 ± 0.05 V from that of the stack with no layer, for an unknown cause. So the zero of these shifts is unsure by about that much, and those from the blank were mostly more negative than the measured ones.", "threshold_shift_of_all_cells_V": {"mean": -1.216, "standard_error": 0.086, "cells": 121, "mean_from_the_stack_with_no_layer": -0.967}, "r2SCAN": {"vacuum_step_hafnia_less_silica_eV": -0.034, "slab_gap_eV": 1.971, "highest_filled_state_shares": {"O": 0.96, "Si": 0.0, "Hf": 0.04, "Po": 0.0, "P": 0.0}, "lowest_empty_state_shares": {"O": 0.49, "Si": 0.01, "Hf": 0.0, "Po": 0.48, "P": 0.02}, "threshold_shift_V": -1.491, "largest_force_left_eV_per_angstrom": 0.106, "dopants": {"P": {"effective_coordination_number": 3.88, "oxygen_bond_angstrom": 1.54, "share_of_its_oxygens_on_Si": 0.05, "share_of_its_oxygens_on_Hf": 0.55}, "Po": {"effective_coordination_number": 4.15, "oxygen_bond_angstrom": 2.15, "share_of_its_oxygens_on_Si": 0.1, "share_of_its_oxygens_on_Hf": 0.3}}, "Si_O_Si_bridges": 47, "oxygens_on_one_Si": 2, "O_O_bonds": 0}, "structure_from_the_learned_potentials": {"cell_angstrom": [10.5, 10.5, 30.0], "elements": "O Si Si O O O Si O O O O Si O Si Si O Si Si O O O Si Si O O O O O O O O O Si O O O Si Si O O O Si O O O O Si O Si O Si O O O O Si O O Si Si O O Si Si O O Si O Si O O O Hf O O Hf O O Hf O O O Hf Hf Hf O O Hf O O Hf O O Hf O O O Hf O O O O O O Hf Hf O O O O O O O O O O O Hf Hf O O O O O O Hf Hf O O Hf O O Hf Hf Hf O O O O Hf O Hf Hf Hf Po O O O Po O O O O P P P P O O O O P O O O O O O O O P", "tags": "110111100111101011111011101101111001010000000011000001100111110010010000122122112221122122111222111111122111211212221221112122122211222221111221111111111111111111111111111", "positions_angstrom": [[1.472, 2.523, 9.546], [1.755, 7.987, 9.211], [0.545, 3.571, 8.727], [0.499, 2.51, 12.044], [0.072, 4.694, 9.844], [8.36, 3.035, 11.809], [4.714, 2.396, 11.376], [4.433, 6.752, 5.14], [5.133, 9.379, 5.636], [8.635, 9.55, 10.509], [4.855, 5.497, 9.373], [10.136, 6.182, 10.31], [9.059, 0.614, 12.579], [8.955, 9.348, 6.777], [5.409, 10.06, 11.932], [5.259, 4.156, 5.196], [0.201, 7.676, 12.764], [8.433, 9.685, 12.132], [1.402, 8.655, 12.328], [5.018, 1.978, 9.825], [7.448, 5.449, 12.295], [8.358, 6.497, 8.03], [2.554, 9.531, 11.58], [5.687, 3.559, 11.953], [3.18, 2.892, 11.496], [4.256, 7.725, 7.578], [8.707, 6.463, 9.61], [10.306, 6.34, 11.924], [6.817, 6.023, 7.954], [3.703, 1.173, 21.098], [9.296, 8.507, 12.912], [6.85, 9.544, 12.513], [5.827, 0.674, 9.274], [9.848, 2.943, 7.753], [9.446, 10.3, 7.991], [4.002, 9.309, 12.298], [4.066, 5.213, 5.574], [1.795, 2.132, 11.114], [5.896, 3.523, 7.606], [5.955, 1.586, 5.681], [10.474, 4.151, 5.463], [6.244, 3.152, 6.06], [1.408, 8.662, 7.814], [2.59, 8.597, 5.573], [10.284, 9.016, 5.851], [8.441, 7.936, 7.35], [7.167, 4.074, 11.487], [9.707, 1.383, 10.181], [6.064, 0.06, 6.294], [7.864, 3.404, 5.874], [1.165, 8.214, 6.281], [2.559, 4.74, 5.126], [1.379, 4.453, 7.63], [7.403, 1.003, 9.201], [2.103, 0.566, 11.415], [1.242, 4.994, 6.078], [0.971, 6.608, 6.109], [2.514, 6.566, 9.148], [9.512, 1.922, 11.721], [8.823, 0.27, 9.418], [5.554, 9.957, 10.306], [7.08, 4.201, 9.873], [9.262, 3.897, 6.538], [3.867, 6.323, 8.367], [2.646, 8.992, 10.066], [5.434, 0.229, 7.794], [4.122, 8.143, 5.979], [0.376, 7.556, 9.871], [6.134, 4.733, 8.668], [9.126, 5.378, 7.18], [7.634, 10.082, 6.137], [3.843, 5.244, 7.173], [2.2, 9.606, 17.337], [5.562, 7.649, 23.057], [5.561, 10.372, 22.863], [2.155, 2.629, 16.116], [9.062, 7.648, 23.055], [7.314, 5.162, 24.818], [5.541, 5.338, 20.571], [6.344, 3.736, 17.058], [9.064, 10.372, 22.864], [0.311, 2.722, 24.868], [9.062, 3.87, 24.445], [9.161, 5.61, 20.502], [7.318, 10.213, 18.583], [3.811, 5.163, 24.818], [9.06, 2.398, 23.055], [2.223, 7.1, 20.394], [3.811, 7.971, 24.87], [7.312, 2.721, 24.874], [8.994, 1.776, 20.509], [0.33, 1.116, 21.146], [3.425, 9.037, 20.931], [9.063, 9.119, 24.447], [0.312, 7.971, 24.87], [0.313, 10.413, 24.821], [5.525, 0.684, 19.216], [5.156, 10.078, 20.892], [4.455, 9.697, 16.935], [3.08, 7.974, 18.444], [7.328, 6.164, 21.181], [5.476, 5.416, 14.362], [8.616, 1.227, 18.715], [0.311, 5.163, 24.818], [2.063, 3.869, 24.445], [3.233, 5.396, 17.692], [2.734, 3.306, 18.065], [8.892, 4.087, 16.947], [7.312, 10.412, 24.82], [1.836, 0.74, 16.323], [5.156, 0.619, 14.866], [9.064, 5.122, 22.861], [6.008, 8.712, 19.77], [2.063, 10.372, 22.863], [5.563, 5.123, 22.862], [5.563, 2.398, 23.058], [2.034, 5.617, 19.199], [5.563, 3.869, 24.445], [7.312, 6.534, 23.345], [0.272, 9.017, 17.767], [7.272, 1.039, 21.226], [4.947, 6.014, 18.721], [2.063, 2.397, 23.056], [0.394, 6.414, 21.249], [3.812, 2.722, 24.871], [3.812, 1.282, 23.346], [4.043, 2.09, 19.118], [7.313, 7.971, 24.872], [2.061, 5.123, 22.862], [2.062, 9.119, 24.446], [3.222, 2.461, 14.422], [3.928, 6.363, 21.215], [0.311, 6.533, 23.344], [5.563, 9.119, 24.447], [0.311, 1.283, 23.345], [2.062, 7.649, 23.054], [3.812, 10.413, 24.822], [0.839, 8.782, 20.115], [2.544, 0.475, 18.899], [1.961, 10.48, 20.75], [8.944, 9.283, 19.552], [7.311, 1.283, 23.347], [3.812, 6.534, 23.344], [5.264, 7.931, 18.012], [5.076, 3.047, 15.037], [4.951, 3.556, 20.057], [6.682, 0.524, 16.816], [7.581, 5.144, 18.79], [7.581, 6.22, 14.239], [7.326, 5.95, 16.389], [6.984, 8.575, 17.446], [5.59, 7.819, 14.325], [5.152, 1.123, 12.274], [5.249, 0.419, 16.351], [1.951, 7.094, 15.14], [4.708, 6.725, 14.821], [7.464, 4.711, 17.337], [3.724, 4.226, 16.041], [4.48, 1.713, 16.935], [4.484, 6.777, 16.338], [9.817, 7.015, 19.009], [9.341, 3.654, 15.455], [1.806, 6.112, 16.271], [8.471, 2.621, 14.881], [0.343, 3.361, 15.638], [9.265, 4.999, 14.616], [2.186, 8.516, 15.558], [9.298, 3.701, 20.364], [3.226, 6.662, 14.215], [0.728, 7.022, 14.191], [10.138, 8.497, 19.074]]}, "structure_after_r2SCAN": {"cell_angstrom": [10.5, 10.5, 30.0], "elements": "O Si Si O O O Si O O O O Si O Si Si O Si Si O O O Si Si O O O O O O O O O Si O O O Si Si O O O Si O O O O Si O Si O Si O O O O Si O O Si Si O O Si Si O O Si O Si O O O Hf O O Hf O O Hf O O O Hf Hf Hf O O Hf O O Hf O O Hf O O O Hf O O O O O O Hf Hf O O O O O O O O O O O Hf Hf O O O O O O Hf Hf O O Hf O O Hf Hf Hf O O O O Hf O Hf Hf Hf Po O O O Po O O O O P P P P O O O O P O O O O O O O O P", "tags": "110111100111101011111011101101111001010000000011000001100111110010010000122122112221122122111222111111122111211212221221112122122211222221111221111111111111111111111111111", "positions_angstrom": [[1.436, 2.507, 9.563], [1.73, 7.974, 9.21], [0.545, 3.571, 8.727], [0.417, 2.511, 12.05], [0.06, 4.688, 9.837], [8.309, 3.093, 11.824], [4.648, 2.381, 11.368], [4.433, 6.752, 5.14], [5.133, 9.379, 5.636], [8.574, 9.558, 10.497], [4.852, 5.496, 9.367], [10.1, 6.167, 10.297], [8.932, 0.64, 12.555], [8.955, 9.348, 6.777], [5.305, 10.045, 11.939], [5.259, 4.156, 5.196], [0.053, 7.667, 12.767], [8.329, 9.697, 12.115], [1.298, 8.611, 12.369], [4.966, 1.972, 9.82], [7.258, 5.47, 12.369], [8.358, 6.497, 8.03], [2.443, 9.506, 11.624], [5.611, 3.539, 11.943], [3.112, 2.855, 11.513], [4.256, 7.725, 7.578], [8.671, 6.449, 9.612], [10.212, 6.335, 11.904], [6.817, 6.023, 7.954], [3.181, 1.069, 21.134], [9.164, 8.512, 12.887], [6.749, 9.527, 12.509], [5.784, 0.668, 9.283], [9.848, 2.943, 7.753], [9.446, 10.3, 7.991], [3.905, 9.295, 12.31], [4.066, 5.213, 5.574], [1.717, 2.109, 11.142], [5.896, 3.523, 7.606], [5.955, 1.586, 5.681], [10.474, 4.151, 5.463], [6.244, 3.152, 6.06], [1.408, 8.662, 7.814], [2.59, 8.597, 5.573], [10.284, 9.016, 5.851], [8.441, 7.936, 7.35], [7.08, 4.103, 11.52], [9.643, 1.403, 10.178], [6.064, 0.06, 6.294], [7.864, 3.404, 5.874], [1.165, 8.214, 6.281], [2.559, 4.74, 5.126], [1.379, 4.453, 7.63], [7.36, 0.998, 9.207], [1.978, 0.537, 11.451], [1.242, 4.994, 6.078], [0.971, 6.608, 6.109], [2.513, 6.567, 9.144], [9.425, 1.947, 11.712], [8.786, 0.273, 9.409], [5.473, 9.96, 10.312], [7.047, 4.214, 9.898], [9.262, 3.897, 6.538], [3.867, 6.323, 8.367], [2.565, 8.986, 10.105], [5.434, 0.229, 7.794], [4.122, 8.143, 5.979], [0.343, 7.525, 9.834], [6.134, 4.733, 8.668], [9.126, 5.378, 7.18], [7.634, 10.082, 6.137], [3.843, 5.244, 7.173], [1.716, 9.51, 17.411], [5.033, 7.523, 23.103], [5.031, 10.247, 22.909], [1.682, 2.504, 16.108], [8.532, 7.523, 23.101], [6.784, 5.037, 24.864], [4.998, 5.216, 20.665], [5.867, 3.696, 17.038], [8.535, 10.246, 22.91], [-0.218, 2.596, 24.914], [8.532, 3.744, 24.491], [8.632, 5.491, 20.553], [6.832, 10.147, 18.638], [3.281, 5.038, 24.864], [8.53, 2.272, 23.101], [1.697, 6.975, 20.446], [3.281, 7.846, 24.916], [6.782, 2.595, 24.919], [8.484, 1.656, 20.598], [-0.179, 0.991, 21.192], [2.928, 8.933, 20.963], [8.534, 8.993, 24.493], [-0.217, 7.845, 24.916], [-0.217, 10.288, 24.866], [4.992, 0.597, 19.223], [4.673, 10.01, 20.939], [3.991, 9.627, 16.983], [2.625, 7.901, 18.459], [6.792, 6.039, 21.212], [5.164, 5.346, 14.388], [8.142, 1.146, 18.792], [-0.219, 5.038, 24.864], [1.533, 3.743, 24.491], [2.816, 5.26, 17.737], [2.236, 3.196, 18.042], [8.426, 3.941, 16.965], [6.782, 10.286, 24.866], [1.386, 0.63, 16.341], [4.717, 0.51, 14.891], [8.534, 4.997, 22.907], [5.527, 8.655, 19.817], [1.533, 10.246, 22.909], [5.033, 4.997, 22.908], [5.033, 2.272, 23.104], [1.569, 5.534, 19.19], [5.033, 3.744, 24.491], [6.782, 6.408, 23.39], [-0.209, 8.863, 17.757], [6.724, 0.872, 21.23], [4.482, 5.93, 18.795], [1.533, 2.272, 23.101], [-0.121, 6.294, 21.279], [3.282, 2.596, 24.917], [3.282, 1.157, 23.392], [3.514, 1.973, 19.15], [6.783, 7.845, 24.918], [1.531, 4.997, 22.908], [1.533, 8.993, 24.492], [2.759, 2.333, 14.414], [3.394, 6.244, 21.262], [-0.219, 6.407, 23.39], [5.033, 8.994, 24.493], [-0.219, 1.157, 23.391], [1.532, 7.524, 23.1], [3.282, 10.287, 24.867], [0.347, 8.667, 20.114], [2.019, 0.376, 18.941], [1.456, 10.357, 20.811], [8.468, 9.175, 19.538], [6.781, 1.158, 23.392], [3.282, 6.408, 23.39], [4.778, 7.855, 18.086], [4.585, 2.9, 15.075], [4.401, 3.453, 20.071], [6.21, 0.468, 16.865], [7.141, 5.032, 18.798], [7.26, 6.219, 14.322], [6.954, 5.877, 16.412], [6.492, 8.509, 17.493], [5.261, 7.758, 14.412], [5.055, 1.11, 12.283], [4.787, 0.329, 16.382], [1.635, 7.024, 15.187], [4.393, 6.636, 14.877], [7.019, 4.617, 17.35], [3.269, 4.125, 16.023], [4.006, 1.638, 16.928], [4.13, 6.649, 16.385], [9.31, 6.89, 19.035], [8.856, 3.54, 15.468], [1.433, 6.029, 16.293], [7.925, 2.576, 14.865], [-0.157, 3.192, 15.622], [8.838, 4.91, 14.664], [1.852, 8.442, 15.611], [8.767, 3.582, 20.437], [2.909, 6.592, 14.263], [0.43, 6.975, 14.214], [9.649, 8.366, 19.072]]}, "run_times": ["melt and quench of 2 cells with the learned potential PET-MAD, 64 runs (171 atoms): 2,550 to 6,141 s each on 4 vCPUs (AMD EPYC, Intel Xeon).", "r²SCAN relaxation, 126 runs (171 atoms): 370 to 3,231 s each on 16 vCPUs (AMD EPYC, Intel Xeon).", "HSE06 single point, 4 runs (171 atoms): 713 to 1,000 s each on 16 vCPUs (AMD EPYC)."]}